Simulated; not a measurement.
{"formula": "Sr2Nb2O7", "space_group": "Cmcm", "property": "band gap under pressure", "method": {"name": "r²SCAN, from cells of slightly less and more volume with the shape and atoms relaxed, at 0 K", "program": "dft", "known_error": "In our tests of r²SCAN on nine mostly stiff crystals without moments, the gap's dE/d ln V was on average 1.0 eV from the measured one and its dE/dP 7 meV per GPa, though a soft crystal's error per GPa can be many times that."}, "notes": ["The remaining notes are on the crystal's structure and ground state.", "The gap in r²SCAN is typically 20 to 30% too narrow, by our tests."], "values": {"gap_slope_with_pressure_meV_per_GPa": 22.0, "gap_slope_with_log_volume_eV": -2.73, "least_direct_gap_slope_with_log_volume_eV": -2.51, "hydrostatic_bulk_modulus_GPa": 124}, "structure": {"cell": {"a": 3.968, "b": 27.192, "c": 5.706}, "sites": [["Sr", "4c", 0, 0.2881, 0.25], ["Sr", "4c", 0, 0.5528, 0.25], ["Nb", "4c", 0, 0.1608, 0.25], ["Nb", "4c", 0, 0.9444, 0.25], ["O", "4a", 0, 0, 0], ["O", "4c", 0, 0.4528, 0.25], ["O", "4c", 0, 0.6504, 0.25], ["O", "8f", 0, 0.0997, 0.0071], ["O", "8f", 0, 0.2072, 0.0117]], "relaxed_in": "r²SCAN", "starting_structure": "a guess, made by putting other elements into another crystal's structure, and relaxing or resizing it with learned potentials"}, "ground_state": {"method": "r²SCAN", "program": "dft", "energy_above_hull_meV_per_atom": 6, "band_gap_eV": 2.83, "magnetic_order": "none"}, "notes_on_the_results": {"notes": ["With 2% less and more volume (steps of 0.02 in ln V), and the shape and atoms relaxed, the pressure changes by +2.52 and −2.44 GPa, which is a bulk modulus of 124 GPa. Each 1% of volume changes a by 0.16%, b by 0.54% and c by 0.30%.", "The r²SCAN gap changes by +53 meV when squeezed and by −56 meV when stretched, so dE/d ln V is −2.73 eV and dE/dP is 22.0 meV per GPa.", "The least direct gap changes by +47 meV when squeezed and by −53 meV when stretched, so its dE/d ln V is −2.51 eV and its dE/dP is 20.2 meV per GPa.", "The remaining notes are on the crystal's structure and ground state.", "The crystal lies 6 meV per atom above another structure of this formula, in space group Pna2_1."]}, "run_times": {"this_property": ["r²SCAN relaxation in a fixed cell, 6 runs (22 atoms, 160 k-points): from 17 s (3 steps) to 33 s (7 steps) on 16 vCPUs (AMD EPYC), summing to 2.5 min.", "r²SCAN single point with band energies, 3 runs (22 atoms, 40 k-points, bands at 34 k-points): 7 to 9 s each on 16 vCPUs (AMD EPYC), summing to 23 s.", "Together these used 46 vCPU-minutes."]}}